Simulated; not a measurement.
{"formula": "Cs2Ca3Cl8", "space_group": "C2/m", "property": "electric field gradients and quadrupole couplings", "method": {"name": "r²SCAN+rVV10", "program": "dft", "known_error": "In our tests on 74 crystals, 83 quadrupole couplings of various elements lay typically 10% from the measured ones, and within 25% four times in five, though small ones can be far off."}, "notes": ["The gradients are for atoms at rest. Vzz is the tensor's principal value of largest size. A coupling is the size of eQVzz/h, for the isotope's tabulated quadrupole moment Q (Stone, IAEA, INDC(NDS)-0833, 2021). A site's number counts its element's sites in the structure's order.", "The remaining notes are on the crystal's structure and ground state.", "The gap of a halide in r²SCAN+rVV10 is typically 25 to 35% too narrow, by our tests."], "values": {"sites": {"Cs": {"Vzz_1e21_V_per_m2": -7.13, "asymmetry": 0.3, "isotope": "133Cs", "quadrupole_coupling_size_MHz": 0.591, "highest_NQR_line_MHz": 0.126}, "Ca1": {"Vzz_1e21_V_per_m2": 1.78, "asymmetry": 0.6, "isotope": "43Ca", "quadrupole_coupling_size_MHz": 1.75, "highest_NQR_line_MHz": 0.362}, "Ca2": {"Vzz_1e21_V_per_m2": 1.21, "asymmetry": 0.42, "isotope": "43Ca", "quadrupole_coupling_size_MHz": 1.19, "highest_NQR_line_MHz": 0.25}, "Cl1": {"Vzz_1e21_V_per_m2": -1.33, "asymmetry": 0.61, "Vzz_axis": "at 58° to its shortest bond (to Ca)", "isotope": "35Cl", "quadrupole_coupling_size_MHz": 2.62, "highest_NQR_line_MHz": 1.39}, "Cl2": {"Vzz_1e21_V_per_m2": -3.01, "asymmetry": 0.47, "Vzz_axis": "at 88° to its shortest bond (to Ca)", "isotope": "35Cl", "quadrupole_coupling_size_MHz": 5.95, "highest_NQR_line_MHz": 3.08}, "Cl3": {"Vzz_1e21_V_per_m2": -2.61, "asymmetry": 0.43, "Vzz_axis": "at 79° to its shortest bond (to Ca)", "isotope": "35Cl", "quadrupole_coupling_size_MHz": 5.17, "highest_NQR_line_MHz": 2.66}}}, "structure": {"cell": {"a": 16.359, "b": 8.241, "c": 7.076, "beta": 108.06}, "sites": [["Cs", "4i", 0.2675, 0, 0.83], ["Ca", "2a", 0, 0, 0], ["Ca", "4h", 0, 0.2586, 0.5], ["Cl", "4i", 0.0928, 0, 0.4002], ["Cl", "4i", 0.3931, 0, 0.5308], ["Cl", "8j", 0.0956, 0.226, 0.888]], "relaxed_in": "r²SCAN+rVV10", "starting_structure": "a calculated one from the Alexandria database"}, "ground_state": {"method": "r²SCAN+rVV10", "program": "dft", "energy_above_hull_meV_per_atom": 57, "magnetic_order": "none"}, "notes_on_the_results": {"notes": ["By Löwdin's projections, Cl1's p orbital along the axis of Vzz holds 1.85 electrons, and the two across it 1.84 each on average; Cl2's p orbital along the axis of Vzz holds 1.89 electrons, and the two across it 1.83 each on average; Cl3's p orbital along the axis of Vzz holds 1.87 electrons, and the two across it 1.83 each on average. These counts move charge from anions to cations, so they compare only between sites with like neighbours, and to about 0.03 electron. In our tests an imbalance of under 0.2 electron followed the gradient poorly."]}, "run_times": {"this_property": ["r²SCAN+rVV10 single point with electric field gradients (13 atoms, 84 k-points): 15 s on 16 vCPUs (Intel Xeon).", "r²SCAN+rVV10 single point (13 atoms, 84 k-points): 22 s on 16 vCPUs (Intel Xeon).", "Together these used 9.9 vCPU-minutes."]}}